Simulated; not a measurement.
{"subject": "Diffusion of one Cu adatom on bare TaC(100)", "series": ["Adatoms on bare TaC(100), in which the adatom changes", "Cu adatoms on bare faces of compounds and semiconductors, in which the substrate changes"], "substrate": "The cell has Ta₃₆C₃₆ and one adatom, in 9.45 × 9.45 Å at 90°, and is 22.2 Å high. The slab was cut from the bulk crystal, with 4 atomic layers. The lowest 2 are held at the bulk's places. Its lattice constants are r²SCAN+rVV10's. The clean slab was relaxed in each semilocal method, also from one random shake, which found nothing lower by over 0.02 eV.", "method": {"r²SCAN+rVV10": "Plane-wave PAW in the DFT code, with a cutoff of 450 eV (the middle of a smooth one), 4 × 4 k-points shifted off Γ, Gaussian smearing of 0.15 eV extrapolated to zero, and a dipole correction. Sites and saddles were run without spin, unless a test of each found a lower magnetic state. Each site and saddle is converged to 0.03 eV/Å on DFT's own forces, and each saddle's DFT curvature along its path is negative or nearly zero, unless a doubt says otherwise. Forces had an SCF tolerance of 1e-6 eV an atom, which is looser than the default. Each energy had the default, and the program's search for lower electronic states.", "rev-vdW-DF2": "Converged in the same way in the same cell, with a cutoff of 420 eV. Its points began at r²SCAN+rVV10's, and it had no search of its own for other sites or paths.", "RPBE": "Converged in the same way in the same cell, with a cutoff of 420 eV. Its points began at r²SCAN+rVV10's, and it had no search of its own for other sites or paths.", "search": "The learned potential PET-MAD-S v1.6.0, corrected to this case's 14 r²SCAN+rVV10 points, proposed the structures. From 6 unlike places it found 1 site and traced 2 paths between sites. Exchange with the surface's atoms isn't covered. Every energy here is DFT's, but which sites a saddle joins, and the stability of each point in other directions, rest on that corrected potential.", "left_out": "The energies have no zero-point or thermal part, and no spin–orbit coupling. The cell is neutral, and the surface has no defects but those named."}, "known_errors": ["Against 87 measured barriers on flat faces, mostly of metals, r²SCAN+rVV10's median error is 26% (0.08 eV), more often too high than too low, which misses our mark of 20%. Between cases that share an adatom or a substrate and differ by over 0.1 eV, it has the right order in 169 of 186 pairs, with a mean error of 47% of the mean difference. The measurements have errors too, and those of different laboratories sometimes differ severalfold. Only 9 of them aren't on metals (Ge(001), Si(001), TiO2(110), graphene), and there the median error is 31% (0.09 eV), or 26% in PBEsol.", "Against 26 measured adsorption energies of metal atoms, nearly all on metals, r²SCAN+rVV10's median error is 26% (0.53 eV; always guessing the measured median gives 15%), and it binds too strongly in 21. That misses our mark of 10%.", "A harder search from other starts, begun on another potential, was made for 19 random cases of this sort (4 slower ones, on the less symmetric faces above all, had not ended, and may do worse). It changed 1 of 18 barriers by over 0.03 eV (+0.12 eV), and 3 more had a value in only one of the searches. Rearranged structures are only met by chance, and it met one over 0.1 eV below the usual search's lowest in 4 of those cases. In one its lowest site was 0.1 eV (3%) lower.", "Thicker or wider slabs of this sort weren't tried with an adatom."], "meanings": "An adsorption energy is from the clean slab and the free atom, and is negative where the atom binds. A barrier for hopping is the highest saddle on the lowest route that was found from the adatom's lowest site to a copy of it, less that site's energy. A structure counts as rearranged, and not as a site, if an atom of the slab has left its place, or if the adatom lies over 2 Å below where it would touch the slab from above (by covalent radii).", "energies_eV": {"barrier for hopping, in the easiest direction": {"r²SCAN+rVV10": 0.214, "rev-vdW-DF2": 0.159, "RPBE": 0.111}, "adsorption energy": {"r²SCAN+rVV10": -2.527, "rev-vdW-DF2": -2.308, "RPBE": -1.754}}, "agreement_between_methods": ["The barrier for hopping spans 0.103 eV among these 3 methods, or 64% of their mean size.", "The adsorption energy spans 0.773 eV among these 3 methods, or 35% of their mean size.", "They agree on the sign of each energy that more than one of them gives."], "rates_per_second": {"about": "At 25, 100, 250 and 400 °C, for crossing one copy of that saddle from the site that its barrier counts from, by transition-state theory with no tunnelling or recrossing. Every method takes r²SCAN+rVV10's prefactors, which treat the adatom alone, on a held slab, as a quantum harmonic oscillator. The prefactors haven't been checked against measurements, and an error of 0.1 eV in a barrier changes a rate 49-fold at 25 °C and 5.6-fold at 400 °C.", "hopping, in the easiest direction": {"prefactor": "1.7e12, 1.7e12, 1.7e12, 1.7e12 (from vibrations of 1.8, 2.0 and 6.2 THz at the site, and 2.8 and 4.4 THz across the saddle)", "note": "The barrier is under 3 kT from 250 °C in RPBE, and from 400 °C in rev-vdW-DF2. The motion is then no longer by separate hops, and the rate is only a scale.", "r²SCAN+rVV10": "4.2e8, 2.2e9, 1.5e10, 4.3e10", "rev-vdW-DF2": "3.6e9, 1.2e10, 5.1e10, 1.1e11", "RPBE": "2.3e10, 5.5e10, 1.5e11, 2.5e11", "fastest_over_slowest": "55, 25, 9.8, 5.9"}}, "routes_in_r²SCAN+rVV10": {"barrier for hopping, in the easiest direction": "Routes of this height span the whole plane. On the corrected potential one of them has 3 moves, of 0.7, 0.7 and 2.1 Å, and advances by (0.0, 3.2) Å."}, "sites_and_saddles_in_r²SCAN+rVV10": {"lowest site": {"nearest_neighbours_A": "1 C at 1.92, 1 Ta at 2.71, 1 Ta at 2.72", "height_over_the_clean_slab's_outermost_atom_A": 1.78, "most_displaced_atom_of_the_slab": "C, by 0.07 Å", "adatom's_Bader_charge_e": -0.1, "adatom's_Hirshfeld_moment_muB": 0.0, "change_in_the_work_function_eV": 0.29, "atoms_around_the_adatom_A": "Cu 0.00 0.00 0.00; C -0.01 -0.58 -1.83; Ta 1.60 1.08 -1.90; Ta -1.61 1.08 -1.90; C 0.00 2.65 -1.81; Ta 1.58 -2.12 -1.95; Ta -1.59 -2.12 -1.95; C 3.15 -0.53 -1.79; C -3.16 -0.53 -1.79; C 0.00 -3.68 -1.78; Ta 0.00 -0.52 -4.06"}, "saddle of the hop": {"energy_over_the_lowest_site_eV": 0.214, "nearest_neighbours_A": "2 C at 2.52, 2 Ta at 2.60", "height_over_the_clean_slab's_outermost_atom_A": 1.92, "most_displaced_atom_of_the_slab": "Ta, by 0.06 Å", "adatom's_Bader_charge_e": -0.16, "adatom's_Hirshfeld_moment_muB": 0.0, "change_in_the_work_function_eV": 0.27, "adatom's_rough_share_of_the_motion_along_the_path": 0.98, "atoms_around_the_adatom_A": "Cu 0.00 0.00 0.00; C 0.00 -1.61 -1.94; C 0.00 1.61 -1.94; Ta -1.60 0.00 -2.04; Ta 1.60 0.00 -2.04; C -3.15 -1.58 -1.92; C 3.15 -1.58 -1.92; C -3.15 1.58 -1.92; C 3.15 1.58 -1.92; Ta -1.57 -3.15 -2.10; Ta 1.57 -3.15 -2.10; Ta 1.57 3.15 -2.10; Ta -1.57 3.15 -2.10"}}, "clean_surface": {"work_function_eV": {"r²SCAN+rVV10": 3.59, "rev-vdW-DF2": 3.88, "RPBE": 3.41}, "top_layer's_d_band_centre_from_the_Fermi_level_eV": {"r²SCAN+rVV10": {"Ta": 0.7}}}, "free_atom": {"moment_muB": {"r²SCAN+rVV10": 1.0, "rev-vdW-DF2": 1.0, "RPBE": 1.0}}, "run_times": ["r²SCAN+rVV10 relaxation of a clean slab (72 atoms): 499 s on 16 vCPUs (AMD EPYC).", "search for sites and paths on the learned potential PET-MAD-S v1.6.0 (73 atoms): 67 s on 8 vCPUs (Intel Xeon).", "r²SCAN+rVV10 single points that steer the search in the DFT code, 3 runs (73 atoms): 167 to 301 s each on 16 vCPUs (AMD EPYC, Intel Xeon).", "search for sites and paths on the learned potential PET-MAD-S v1.6.0, corrected to the DFT points so far, 3 runs (73 atoms): 62 to 235 s each on 8 vCPUs (AMD EPYC, Intel Xeon).", "r²SCAN+rVV10 points that settle a minimum, and its search for lower states, in the DFT code (73 atoms): 639 s on 16 vCPUs (AMD EPYC).", "r²SCAN+rVV10 points that settle a saddle, and its search for lower states, in the DFT code (73 atoms): 2,205 s on 16 vCPUs (Intel Xeon).", "r²SCAN+rVV10 single point of a clean slab, with the search for lower states, in the DFT code (72 atoms): 606 s on 16 vCPUs (Intel Xeon).", "r²SCAN+rVV10 states of a free atom in the DFT code (1 atoms): 31 s on 8 vCPUs (AMD EPYC).", "r²SCAN+rVV10 single points for the adatom's vibrations in the DFT code, 2 runs (73 atoms): 534 to 875 s each on 16 vCPUs (Intel Xeon).", "rev-vdW-DF2 relaxation of a clean slab, 2 runs (72 atoms): 44 to 298 s each on 16 vCPUs (AMD EPYC).", "rev-vdW-DF2 single point of a clean slab, with the search for lower states, in the DFT code (72 atoms): 289 s on 16 vCPUs (AMD EPYC).", "rev-vdW-DF2 states of a free atom in the DFT code (1 atoms): 23 s on 8 vCPUs (AMD EPYC).", "rev-vdW-DF2 points that settle a minimum, and its search for lower states, in the DFT code (73 atoms): 554 s on 16 vCPUs (AMD EPYC).", "rev-vdW-DF2 points that settle a saddle, and its search for lower states, in the DFT code (73 atoms): 1,646 s on 16 vCPUs (Intel Xeon).", "RPBE relaxation of a clean slab, 2 runs (72 atoms): 25 to 300 s each on 16 vCPUs (AMD EPYC).", "RPBE single point of a clean slab, with the search for lower states, in the DFT code (72 atoms): 260 s on 16 vCPUs (AMD EPYC).", "RPBE states of a free atom in the DFT code (1 atoms): 11 s on 8 vCPUs (AMD EPYC).", "RPBE points that settle a minimum, and its search for lower states, in the DFT code (73 atoms): 646 s on 16 vCPUs (Intel Xeon).", "RPBE points that settle a saddle, and its search for lower states, in the DFT code (73 atoms): 503 s on 16 vCPUs (AMD EPYC)."]}